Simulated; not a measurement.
{"formula": "Sc5Pd2Pt5", "space_group": "C2/m", "property": "electric field gradients and quadrupole couplings", "method": {"name": "r²SCAN", "program": "our DFT code", "known_error": "These runs use's own PAW data, which differ from the ground state's."}, "notes": ["The gradients are for atoms at rest. Vzz is the tensor's principal value of largest size. A coupling is the size of eQVzz/h, for the isotope's tabulated quadrupole moment Q (Stone, IAEA, INDC(NDS)-0833, 2021). A site's number counts its element's sites in the structure's order.", "Spin–orbit coupling is left out, which can move the gradients at and beside Pt. In our tests it moved some heavy elements' by next to nothing, and Bi's in Bi₂Se₃ by over half."], "caution": "Some of these results are doubtful; see the notes after them.", "values": {"sites": {"Sc1": {"Vzz_1e21_V_per_m2": -1.14, "asymmetry": 0.46, "isotope": "45Sc", "quadrupole_coupling_size_MHz": 6.07, "highest_NQR_line_MHz": 1.27}, "Sc2": {"Vzz_1e21_V_per_m2": -0.88, "asymmetry": 0.0, "isotope": "45Sc", "quadrupole_coupling_size_MHz": 4.66, "highest_NQR_line_MHz": 0.999}, "Sc3": {"Vzz_1e21_V_per_m2": 2.78, "asymmetry": 0.91, "isotope": "45Sc", "quadrupole_coupling_size_MHz": 14.8, "highest_NQR_line_MHz": 2.89}, "Pd": {"Vzz_1e21_V_per_m2": -4.23, "asymmetry": 0.27, "isotope": "105Pd", "quadrupole_coupling_size_MHz": 67.5, "highest_NQR_line_MHz": 20.0}, "Pt1": {"Vzz_1e21_V_per_m2": 15.9, "asymmetry": 0.46, "Vzz_axis": "along a"}, "Pt2": {"Vzz_1e21_V_per_m2": -25.4, "asymmetry": 0.99}, "Pt3": {"Vzz_1e21_V_per_m2": -2.18, "asymmetry": 0.28, "Vzz_axis": "at 81° to its shortest bond (to Sc)"}}}, "structure": {"cell": {"a": 8.04, "b": 4.603, "c": 11.246, "beta": 87.91}, "sites": [["Sc", "2a", 0, 0, 0], ["Sc", "4i", 0.3433, 0, 0.8374], ["Sc", "4i", 0.3053, 0, 0.3639], ["Pd", "4i", -0.0193, 0, 0.2492], ["Pt", "2c", 0, 0, 0.5], ["Pt", "4i", 0.3695, 0, 0.6076], ["Pt", "4i", 0.3266, 0, 0.0951]], "relaxed_in": "r²SCAN", "starting_structure": "a calculated one from the Alexandria database"}, "ground_state": {"method": "r²SCAN", "program": "our DFT code", "energy_above_hull_meV_per_atom": 71, "magnetic_order": "none"}, "notes_on_the_results": {"notes": ["By Löwdin's projections in our DFT code, Pt1's d orbitals hold 9.12 electrons, and dxy + dx²−y² − (dxz + dyz)/2 − dz² is −0.01, with z along the axis of Vzz; Pt2's d orbitals hold 9.05 electrons, and dxy + dx²−y² − (dxz + dyz)/2 − dz² is +0.01, with z along the axis of Vzz; Pt3's d orbitals hold 9.06 electrons, and dxy + dx²−y² − (dxz + dyz)/2 − dz² is −0.03, with z along the axis of Vzz. These counts move charge from anions to cations, so they compare only between sites with like neighbours, and to about 0.03 electron. A positive imbalance makes Vzz more positive, but uneven p orbitals, which aren't counted, often outweigh it.", "The gradient at Pd, Pt1, Pt2 and Pt3 is what is left of large parts that cancel. In our repeats of gradients over 0.3 × 10²¹ V/m² that passed our other checks, our DFT code's and VASP's sizes differed by over a quarter at 3 of 36 sites of Pd.", "At Sc1, Sc2, Sc3 and Pd, a coarser mesh of k-points may change the gradient by up to a quarter, or by 0.04 × 10²¹ V/m² where it is small.", "We haven't compared a gradient at Pt1, Pt2 and Pt3 with measurement, so the known error doesn't cover it.", "Where the asymmetry is near 1, Vzz's sign and axis say little."]}, "run_times": {"this_property": ["Our DFT code, r²SCAN single point with electric field gradients (12 atoms, 960 k-points): 32 s on 16 vCPUs (Intel Xeon).", "Our DFT code, r²SCAN single point with electric field gradients on a coarser k-mesh as a check (12 atoms, 432 k-points): 1.7 min on 4 vCPUs (Intel Xeon).", "Our DFT code, r²SCAN single point (12 atoms, 484 k-points): 30 s on 16 vCPUs (AMD EPYC).", "Together these used 23 vCPU-minutes."]}}